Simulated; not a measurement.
{"formula": "SrV2(P2O7)2", "space_group": "P-1", "property": "vacancy", "of": {"defect": "P vacancy", "charge": 0}, "method": {"name": "r²SCAN+U (U = 1 eV on V) supercell, relaxed in a fixed cell", "program": "dft", "known_error": ""}, "notes": ["Only the neutral defect was calculated, though in a crystal with a gap a charged one may cost less.", "An element's sites are numbered in the order in which the structure lists them.", "The remaining notes are on the crystal's structure and ground state.", "In our tests on oxides, the gap in r²SCAN with a U missed measured ones by 0.5 eV on average, and was about as often too wide as too narrow.", "r²SCAN+U can choose the wrong magnetic order, or give one to a crystal that really has none."], "caution": "Some of these results are doubtful; see the notes after them.", "structure": {"cell": {"a": 4.815, "b": 7.141, "c": 7.882, "alpha": 89.67, "beta": 87.43, "gamma": 73.3}, "sites": [["Sr", "1a", 0, 0, 0], ["V", "1b", 0, 0, 0.5], ["V", "1e", 0.5, 0.5, 0], ["P", "2i", 0.0283, 0.384, 0.2472], ["P", "2i", 0.382, 0.2266, 0.7039], ["O", "2i", 0.085, 0.2012, 0.3507], ["O", "2i", 0.1202, 0.6482, 0.9152], ["O", "2i", 0.1773, 0.0977, 0.7096], ["O", "2i", 0.1976, 0.4432, 0.6507], ["O", "2i", 0.301, 0.4426, 0.2073], ["O", "2i", 0.3824, 0.8276, 0.4332], ["O", "2i", 0.4884, 0.237, 0.8841]], "relaxed_in": "r²SCAN+U (U = 1 eV on V)", "starting_structure": "a calculated one from the Materials Project"}, "values": {"formation_energy_with_its_atom_put_in_its_element_eV": null, "element_as": null, "change_of_net_moment_muB": null}, "ground_state": {"method": "r²SCAN+U", "program": "dft", "energy_above_hull_meV_per_atom": 0, "magnetic_order": "ferromagnetic", "kind_of_order_is_decided_in_this_method": false}, "notes_on_the_results": {"notes": ["Those differ slightly, which adds to the error of any difference between the runs, and can by itself fail a check.", "Its energy isn't settled. It changes how the orbitals are filled over 5.2 Å away, so the supercell has left the crystal's state. In a supercell of 84 atoms that repeats every 10.2 Å, the calculation gave 7.46 eV for the vacancy on P2, against black P (space group Cmce; measured enthalpies usually start from red P or else from white P, which lies higher). That is after 0.04 eV was taken off, by an estimate, for electrons or holes that crowd the bands. The cell's net moment changed by −5.00 μB. A lone vacancy's energy in this crystal may be very different, so nothing here counts as a value. A learned potential (PET-OMat) gave DFT its first guess. 20 further starting structures for DFT had a new bond or two between the vacancy's anions, or one anion moved into the empty site. One of the first kind gave the lowest form, though those anions moved apart again.", "The remaining notes are on the crystal's structure and ground state.", "The magnetic order is undecided, since the lowest states are too close to rank with confidence.", "The gap depends on the order: in r²SCAN+U and on the same k-points, another state, with opposed spins and no net moment, has a gap that is 0.07 eV wider."]}, "run_times": {"this_property": ["The learned potential PET-OMat, relaxations of a supercell with a vacancy (83 atoms, 2 defect positions): 3.2 min on 16 vCPUs (AMD EPYC).", "r²SCAN+U relaxation in a fixed cell, 26 runs (8 k-points, spin-polarised): from 1.9 min (83 atoms, 8 steps) to 16 min (83 atoms, 35 steps) on 16 vCPUs, summing to 2.9 h.", "r²SCAN+U single point, 11 runs (spin-polarised): from 9 s (21 atoms, 32 k-points) to 2.2 min (83 atoms, 8 k-points) on 16 vCPUs (AMD EPYC), summing to 15 min.", "r²SCAN+U single point (83 atoms, 8 k-points, spin-polarised): 7.6 min on 16 vCPUs (AMD EPYC).", "Together these used 54 vCPU-hours.", "Its runs, timed or not, include those on the perfect crystal, but not any shared ones behind its element's energy."]}}